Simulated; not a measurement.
{"formula": "Cu2CdGeSe4", "space_group": "I-42m", "property": "point defect", "of": {"defect": "Tm on Cd's site"}, "method": {"name": "HSE06 supercell at one k-point, with the atoms held where r²SCAN left them after a search in PBEsol, and corrected for its size, with the 4f electrons of Tm held in the core, as many as Tm³⁺ has", "program": "VASP 6.6.1, with our DFT code for the band gap and the permittivities, and pydefect 0.10.1 for the correction", "known_error": "This sort of defect wasn't checked systematically, but donors' levels deeper than 0.1 eV were 0.3 eV from measured ones on average, and anion vacancies' 0.5 eV; any level at which the 4f shell of Tm gains or loses an electron is missing, and so is any charge that needs one."}, "notes": ["The 4f electrons of Tm are held in the core, so any band edge, level or trapping that they would bring is left out.", "A shallow level's depth isn't the hybrid's own, since the model takes its mass and permittivity from the study in r²SCAN.", "The remaining notes are on the crystal's structure and ground state.", "r²SCAN puts Cu's and Ag's filled d levels too high, so such a compound's gap is typically 0.6 to 1.1 eV too narrow, and can close."], "caution": "Some of these results are doubtful; see the notes after them.", "values": {"host_band_gap_eV": 0.85, "stable_charges": [1, 0], "transition_levels": [{"charges": "+1/0", "above_valence_band_eV": 0.85, "below_conduction_band_eV": 0.0, "kind": "shallow donor"}]}, "structure": {"cell": {"a": 5.773, "c": 11.081}, "sites": [["Cu", "4d", 0, 0.5, 0.25], ["Cd", "2a", 0, 0, 0], ["Ge", "2b", 0, 0, 0.5], ["Se", "8i", 0.2307, 0.2307, 0.3648]], "relaxed_in": "r²SCAN", "starting_structure": "a calculated one from the Materials Project"}, "ground_state": {"method": "r²SCAN", "program": "our DFT code", "energy_above_hull_meV_per_atom": 3, "magnetic_order": "none"}, "notes_on_the_results": {"notes": ["Charges from +1 to −1 were calculated, in a supercell of 48 atoms whose images lie 10.7 Å apart. There, at one mean-value k-point, away from Γ, VASP relaxed ten defect structures with PBEsol, and then, with r²SCAN, the best at each charge that the defect held. A relaxation stops, often at its first step in the second functional, once it is predicted to gain under 4 meV more in the first or 8 meV in the second, and that gain is counted. One that runs out of steps may have up to 50 meV left. The size correction (after Kumagai and Oba) uses a static permittivity of 13.2 to 13.5 by axis, from our DFT code's perturbation theory with r²SCAN. That functional gives this crystal a direct gap of only 0.16 eV, so the permittivity is a rough one, from a coarse k-mesh that avoids the points of high symmetry.", "VASP then ran HSE06 on two of the defect's structures and on the perfect cell, with the atoms held. Those are the states that were stable in r²SCAN or might become so, and the hybrid hasn't tested any other charge. The valence-band top is the perfect cell's highest level, moved by r²SCAN's step from its k-point to the true top, and the gap of 0.8 eV is HSE06's by our DFT code.", "As the Fermi level rises through the gap, the defect's charge goes from +1 to 0. (+1/0) is shallow: no deeper state of its electron was found, and a hydrogen-like model with a calculated band mass of 0.082 free-electron masses binds it by under 0.01 eV. No negative state was found to be stable in the gap.", "Counting from the valence-band top, the study from r²SCAN's energies, in the same gap, has (+1/0) shallow, under 0.01 eV from the conduction-band bottom by a hydrogen-like model.", "At a charge of +1, it has 4 Se at 2.70 Å, where Cd had 4 Se at 2.66 Å.", "With so narrow a gap in r²SCAN the bands are far from parabolic, so the band mass is rough, and so is a shallow level's depth. Only the nearest neighbours are listed, so longer bonds may be left out.", "The remaining notes are on the crystal's structure and ground state.", "An estimate puts this formula's other structure higher. It rests on a stored DFT result in our DFT code's r²SCAN+rVV10, shifted by a fit to the scale of our DFT code's r²SCAN. Only the shift depends on a structure that a learned potential relaxed."]}, "run_times": {"this_property": ["Our DFT code, r²SCAN single point (8 atoms, 75 k-points): 8 s on 4 vCPUs (AMD EPYC).", "Our DFT code, HSE06 single point with band energies, 2 runs (8 atoms, 75 k-points): 41 s (bands at 1 k-point) and 57 s (bands at 3 k-points) on 16 vCPUs (AMD EPYC).", "Our DFT code, HSE06 single point (8 atoms, 75 k-points): 34 s on 16 vCPUs (AMD EPYC).", "Our DFT code, r²SCAN single point with band energies (8 atoms, 5×5×5 k-mesh, bands at 4 k-points): 15 s on 4 vCPUs (AMD EPYC).", "Our DFT code, r²SCAN DFPT permittivity and Born charges with their ground state (8 atoms, 75 k-points): 18 min on 4 vCPUs (AMD EPYC).", "Our DFT code, r²SCAN DFPT Γ-point phonons with their ground state (8 atoms, 75 k-points): 13 min on 16 vCPUs (AMD EPYC).", "pydefect, finite-size charge corrections, 10 runs: 2 to 3 s each on 4 vCPUs, summing to 27 s.", "Its runs, timed or not, include those on the perfect crystal, and the semilocal search for the defect's structures."]}}